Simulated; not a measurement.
{"formula": "CaZrI6", "space_group": "C2/c", "property": "relaxed structure and formation energy", "method": {"name": "r²SCAN+rVV10", "program": "our DFT code", "known_error": "On layered crystals in our tests, it missed measured formation enthalpies by 0.08 eV per atom and volumes by 1.9% on average. Its competing phases and elements may have used any of our builds. Put on one zero, their energies agreed within 0.13 meV per atom in nine of ten, but about one magnetic run in fifty ended in another state."}, "notes": ["A learned potential took the relaxation's first steps, and DFT finished it. No distortion of lower symmetry was looked for, except any that an order of spins or orbitals brings, so the crystal may be unstable against one.", "The values with spin–orbit coupling rest on a further run, with no atom moved. All the others leave it out. In our tests on six compounds, our DFT code and VASP differed by 0.01 eV per atom on average in the coupling's effect on the formation energy.", "The hull is built from a list of measured and predicted phases of these elements, in the same method. Most of those were relaxed by a learned potential and then loosely by DFT, which in a few left the potential's cell as it was.", "In our tests the cohesive energies of 22 transition metals missed by 0.4 eV per atom on average, and a compound carries its elements' errors in proportion.", "A label such as I1 counts that element's sites, in the structure's order.", "Through its 6 I, Ca shares edges with 3 Zr. Through its 6 I, Zr shares edges with 3 Ca.", "Our list of phases has no other structure of this formula, so none was compared.", "The gap of a halide in r²SCAN+rVV10 is typically 25 to 35% too narrow, by our tests.", "With spin–orbit coupling a gap in r²SCAN+rVV10 is usually too narrow, so it needn't be nearer the real one than the gap without."], "values": {"formation_energy_eV_per_atom": -1.351, "energy_above_hull_meV_per_atom": 5, "cohesive_energy_eV_per_atom": 3.47, "band_gap_eV": 1.96, "gap_is_direct": true, "least_direct_gap_eV": 1.96, "density_g_per_cm3": 4.52, "volume_Å3_per_atom": 41.02, "magnetic_order": "none", "formation_energy_with_spin_orbit_eV_per_atom": -1.334, "band_gap_with_spin_orbit_eV": 1.66, "least_direct_gap_with_spin_orbit_eV": 1.81, "dimensions_of_bonding": 2, "is_polar": false, "nearest_neighbours_Å": {"Zr–I": 2.87, "Ca–I": 3.08}, "neighbours": {"Ca": "6 I (2 at 3.08, 2 at 3.09 and 2 at 3.10 Å) [CaI₆ octahedron, angles 84 to 93°]", "Zr": "6 I (2 at 2.87 and 4 at 2.88 Å) [ZrI₆ octahedron]", "I1": "1 Zr at 2.87 Å and 1 Ca at 3.08 Å", "I2": "1 Zr at 2.88 Å and 1 Ca at 3.10 Å", "I3": "1 Zr at 2.88 Å and 1 Ca at 3.09 Å"}, "lowest_mixture_of_other_formulas": [{"formula": "ZrI4", "space_group": "P2/c", "share_of_atoms": 0.625, "formation_energy_eV_per_atom": -1.061, "structure_is_from": "the Materials Project"}, {"formula": "CaI2", "space_group": "P-3m1", "share_of_atoms": 0.375, "formation_energy_eV_per_atom": -1.849, "structure_is_from": "the Materials Project"}], "energy_above_that_mixture_meV_per_atom": 5}, "structure": {"cell": {"a": 7.443, "b": 12.843, "c": 13.956, "beta": 100.3}, "sites": [["Ca", "4e", 0, 0.0831, 0.25], ["Zr", "4e", 0, 0.417, 0.25], ["I", "8f", 0.1118, 0.4253, 0.6276], ["I", "8f", 0.117, 0.2619, 0.1255], ["I", "8f", 0.1468, 0.0855, 0.6255]], "relaxed_in": "r²SCAN+rVV10", "before_relaxation": {"source": "a guess, made by putting other elements into another crystal's structure, and relaxing or resizing it with learned potentials", "space_group": "C2/c", "cell": {"a": 7.489, "b": 12.946, "c": 14.647, "beta": 100.78}, "sites": [["Ca", "4e", 0, 0.0848, 0.25], ["Zr", "4e", 0, 0.4186, 0.25], ["I", "8f", 0.1116, 0.4259, 0.6318], ["I", "8f", 0.1149, 0.2637, 0.1318], ["I", "8f", 0.1471, 0.0822, 0.6304]]}}, "notes_on_the_results": {"notes": ["The strongest bonds, judged by their lengths, form layers, and the shortest contact between those is I–I at 4.13 Å.", "The formation energy is relative to fcc Ca, ω-Zr (lower in r²SCAN+rVV10 than its usual form) and solid I₂.", "The relaxed crystal is itself among the listed phases, one built by analogy with a form of BaUI₆.", "No moments survive from a start with parallel spins.", "The band gap is direct, at the zone-boundary point k = (0, 1, 0). The valence bands are as high at Γ, to within 0.01 eV. Here k is in the reciprocal axes of the conventional cell."]}, "run_times": {"relaxation_and_ground_state": ["The learned potential PET-MAD, first guess at the structure, which DFT may not use (16 atoms): 17 s on 4 vCPUs (AMD EPYC).", "Our DFT code, r²SCAN+rVV10 single point (16 atoms, 18 k-points, spin-polarised): 13 s on 16 vCPUs (Intel Xeon).", "Our DFT code, r²SCAN+rVV10 single point (16 atoms, 12 k-points): 13 s on 4 vCPUs (Intel Xeon).", "Our DFT code, r²SCAN+rVV10 relaxation, 2 runs (16 atoms): 24 s (60 k-points, 2 steps) and 29 s (18 k-points, 6 steps) on 16 vCPUs (Intel Xeon).", "Our DFT code, r²SCAN+rVV10 single point with band energies, 2 runs (16 atoms, 18 k-points): 6 s (bands at 10 k-points) and 29 s (bands at 56 k-points) on 16 vCPUs.", "Our DFT code, r²SCAN+rVV10+SOC single point with band energies, 2 runs (16 atoms, 12 k-points): 17 s (with a search for the band edges over many further k-points) and 26 s (bands at 9 k-points) on 16 vCPUs.", "Together these used 40 vCPU-minutes."]}}